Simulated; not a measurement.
{"formula": "AuIn", "space_group": "Cmcm", "property": "Bader charges", "method": {"name": "r²SCAN, with Bader's analysis of the density", "program": "our DFT code", "known_error": "In our tests on over 100 crystals, our DFT code's and VASP's mean charges of an element differed by 0.01 e in the median, and by about 0.3 e at most, in perchlorates, where our DFT code's match a calculation with all the electrons."}, "notes": ["A Bader charge is not an oxidation state: in a salt it's usually smaller, and in an alloy it also counts how the atoms share the space.", "Our own script averages the atoms' charges, and gives any maximum of the density on a bond between two like atoms of a non-metal or metalloid to those atoms.", "Electrons between the atoms, as in an electride, count as an atom's unless the density has a maximum there.", "The values leave out spin–orbit coupling."], "values": {"mean_charges_e": {"Au": -0.76, "In": 0.76}, "mean_basin_volumes_Å3": {"Au": 23.5, "In": 18.6}}, "structure": {"cell": {"a": 3.696, "b": 10.678, "c": 4.272}, "sites": [["Au", "4c", 0, 0.0911, 0.25], ["In", "4c", 0, 0.3535, 0.25]], "relaxed_in": "r²SCAN", "starting_structure": "a calculated one from the Open Quantum Materials Database"}, "ground_state": {"method": "r²SCAN", "program": "our DFT code", "energy_above_hull_meV_per_atom": 7, "magnetic_order": "none"}, "notes_on_the_results": {"notes": ["The remaining notes are on the crystal's structure and ground state.", "The crystal lies 7 meV per atom above another structure of this formula, one from our own calculations in space group Cmcm too but with its atoms arranged differently."]}, "run_times": {"this_property": ["Our DFT code, r²SCAN single point with Bader charges (4 atoms, 2,700 k-points): 22 s on 4 vCPUs (AMD EPYC)."]}}